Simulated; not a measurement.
{"formula": "TiNbFe2", "space_group": "P4/mmm", "property": "plasma frequency and Fermi velocity", "method": {"name": "r²SCAN", "program": "The DFT code and BoltzTraP2 26.3.1", "known_error": "In our tests on 28 metals, its plasma frequencies missed the measured ones by 13% in the median and were mostly too high, most of all in the magnets Fe and FeSn, at 1.7 and 2.6 times the measured."}, "notes": ["BoltzTraP2 interpolated the bands from 2048 irreducible k-points. The sums over the Fermi surface are at 300 K, without spin–orbit coupling. The plasma frequency is Drude's, unscreened. All electrons are taken to have one mean free path λ, which isn't calculated. Correlations that make electrons heavier are left out.", "These are the figures of the magnetic order that is given, and can change much with that order.", "The remaining notes are on the crystal's structure and ground state.", "r²SCAN puts the magnetic metals Cr, Fe and Co too low in energy beside many of their compounds, so one that has been made can seem unstable, most of all where that element is among its competing phases.", "r²SCAN can give a metal moments that are too large, or that the real one lacks, and can choose the wrong order."], "caution": "The crystal's structure or ground state is in some doubt; see the notes after the results.", "structure": {"cell": {"a": 3.038, "c": 6.088}, "sites": [["Ti", "1a", 0, 0, 0], ["Nb", "1b", 0, 0, 0.5], ["Fe", "2h", 0.5, 0.5, 0.2468]], "relaxed_in": "r²SCAN", "starting_structure": "a calculated one from the Alexandria database"}, "values": {"plasma_frequency_eV": 5.01, "rms_fermi_velocity_1e5_m_per_s": 3.83, "resistivity_times_mean_free_path_1e-16_ohm_m2": 8.42, "lowest_plasma_frequency_eV": 4.94, "highest_plasma_frequency_eV": 5.04, "resistivity_times_mean_free_path_along_best_axis_1e-16_ohm_m2": 8.36, "resistivity_times_mean_free_path_along_worst_axis_1e-16_ohm_m2": 8.53, "spin_polarisation_of_current_percent": 41}, "ground_state": {"method": "r²SCAN", "program": "dft", "energy_above_hull_meV_per_atom": 94, "magnetic_order": "ferrimagnetic"}, "notes_on_the_results": {"notes": ["The plasma frequency is 5.04 eV in the ab plane and 4.94 along c, with a root mean square of 5.01.", "The resistivity times λ is 8.36 × 10⁻¹⁶ Ω m² in the ab plane and 8.53 along c, with a harmonic mean of 8.42.", "The mean plasma frequency is 4.21 eV for the majority spin and 2.71 eV for the minority spin, which add in squares. In these sums the two spins have 0.44 and 0.48 states per eV and atom, with root-mean-square velocities of 4.65 and 2.88 × 10⁵ m/s. With one relaxation time, the current's spin polarisation is 41%, in favour of the majority spin.", "The remaining notes are on the crystal's structure and ground state.", "Another structure of this formula, one built by analogy in space group Fm-3m, lies 12 meV per atom below the crystal."]}, "run_times": {"this_property": ["r²SCAN single point with band energies, 8 runs (4 atoms, 3,872 k-points, spin-polarised): from 9 s (bands at 126 k-points) to 22 s (bands at 320 k-points) on 16 vCPUs, summing to 2.0 min.", "BoltzTraP2, band interpolation and Boltzmann transport, 4 runs (4 atoms, 10 bands): from 16 s (324 irreducible k-points) to 42 s (2,048 irreducible k-points) on 4 vCPUs (Intel Xeon), summing to 96 s.", "Together these used 39 vCPU-minutes."]}}